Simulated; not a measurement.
{"formula": "RbPuV2O8", "space_group": "C2/m", "property": "magnetic ground state among collinear orders", "method": {"name": "r²SCAN+U (U = 1 eV on Pu and 1 eV on V)", "program": "dft", "known_error": "Our tests don't give its error for the magnetic order of a compound of Np or Pu, and it can choose the wrong order, or give one to a crystal that really has none."}, "notes": ["The moments are spins alone, and a site's is that within a sphere whose radius is about 0.4 of its atom's shortest bond.", "A label such as O1 counts that element's sites, in the structure's order.", "The values with spin–orbit coupling rest on a further run, with no atom moved and the spins started along c. All the others leave it out. A small change in an actinide's spin doesn't show that the coupling matters little.", "The moments on plutonium are the spins alone, without the orbital moment, which opposes the spin and is usually as large or larger. The real moments on plutonium, and their order, may be quite different, or they may vanish."], "caution": "Some of these results are doubtful; see the notes after them.", "structure": {"cell": {"a": 9.208, "b": 5.855, "c": 8.218, "beta": 93.58}, "sites": [["Rb", "2a", 0, 0, 0], ["Pu", "2c", 0, 0, 0.5], ["V", "4i", 0.3698, 0, 0.7088], ["O", "4i", 0.2268, 0, 0.5614], ["O", "4i", 0.3129, 0, 0.8905], ["O", "8j", 0.0265, 0.2519, 0.317]], "relaxed_in": "r²SCAN+U (U = 1 eV on Pu and 1 eV on V)", "starting_structure": "a calculated one from the Alexandria database"}, "values": {"magnetic_order": "ferromagnetic", "kind_of_order_is_decided_in_this_method": false, "net_moment_μB_per_formula_unit": 3.0, "magnetisation_T": 0.16, "site_moments_μB": {"Pu": 2.74, "O1": -0.04}, "with_spin_orbit": {"sizes_of_spin_moments_μB": {"Pu": 2.57}, "net_spin_moment_μB_per_formula_unit": 2.85}, "without_it_on_the_same_k_points": {"sizes_of_spin_moments_μB": {"Pu": 2.74}, "net_spin_moment_μB_per_formula_unit": 3.0}, "list_of_orders": [{"order": "spins opposed in none of the Pu–Pu pairs at 5.46 Å and all at 8.22 Å", "energy_meV_per_magnetic_atom": 0.0}, {"order": "parallel spins", "energy_meV_per_magnetic_atom": 0}, {"order": "spins opposed in half of the Pu–Pu pairs at 5.46 Å and all at 8.22 Å", "energy_meV_per_magnetic_atom": 1.2}, {"order": "spins opposed in half of the Pu–Pu pairs at 5.46 Å and half at 8.22 Å", "energy_meV_per_magnetic_atom": 1.2}, {"order": "spins opposed in all of the Pu–Pu pairs at 5.46 Å and all at 8.22 Å", "energy_meV_per_magnetic_atom": 4.4}]}, "ground_state": {"method": "r²SCAN+U", "program": "dft", "energy_above_hull_meV_per_atom": 48}, "notes_on_the_results": {"notes": ["By their coarse meshes of k-points, the list's energies can be several meV off.", "The magnetic order is undecided, since the lowest states are too close to rank with confidence. One of them has opposed spins and no net moment, and the values are for another.", "This is the lowest state found from eight collinear starts. The list's distances and energies, per Pu, are from rougher runs with fewer k-points, on the structure relaxed from parallel spins. With the full k-points, and relaxed only where that promised a gain, the best other state lies within 0.1 meV per Pu of it. In the rougher runs, an opposed order at +1.7 meV per Pu has a gap in r²SCAN+U that is 0.34 eV wider than parallel spins'. The list leaves out further states, from +1.7 up.", "The electrons with a U may settle in several states, and this is the lowest that a search found in this cell."]}}